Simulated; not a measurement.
{"formula": "Pd5AuBi2", "space_group": "Pmma", "property": "relaxed structure and formation energy", "method": {"name": "r²SCAN", "program": "dft", "known_error": "On compounds other than oxides and halides in our tests, it missed measured formation enthalpies by 0.06 eV per atom and volumes by 1.6% on average. Its competing phases and elements may have used any of our builds. Put on one zero, their energies agreed within 0.13 meV per atom in nine of ten, but about one magnetic run in fifty ended in another state."}, "notes": ["A learned potential took the relaxation's first steps, and DFT finished it. No distortion of lower symmetry was looked for, except any that an order of spins or orbitals brings, so the crystal may be unstable against one.", "The values with spin–orbit coupling rest on a further run, with no atom moved. All the others leave it out. In our tests on four compounds of Pb, formation energies lay 0.12 eV per atom below measured enthalpies on average without the coupling, and 0.03 below with it.", "The hull is built from a list of measured and predicted phases of these elements, in the same method. Most of those were relaxed by a learned potential and then loosely by DFT, which in a few left the potential's cell as it was.", "In our tests the cohesive energies of 22 transition metals missed by 0.4 eV per atom on average, and a compound carries its elements' errors in proportion.", "Without spin–orbit coupling, which lowers free atoms of Tl, Pb, Bi and Po, the cohesive energy is too high.", "The states at the Fermi level are averaged over about 0.1 eV.", "A label such as Pd1 counts that element's sites, in the structure's order.", "The formation energy is relative to fcc Pd (ferromagnetic in r²SCAN, unlike the real metal; the moments lower that metal by about 10 meV per Pd atom), fcc Au and rhombohedral Bi.", "Our list of phases has no other structure of this formula, so none was compared."], "structure": {"cell": {"a": 9.386, "b": 6.378, "c": 4.767}, "sites": [["Pd", "2a", 0, 0, 0], ["Pd", "4h", 0, 0.246, 0.5], ["Pd", "4k", 0.25, 0.2462, 0.0934], ["Au", "2f", 0.25, 0.5, 0.5764], ["Bi", "2b", 0, 0.5, 0], ["Bi", "2e", 0.25, 0, 0.5924]], "relaxed_in": "r²SCAN", "before_relaxation": {"source": "a calculated one, made by putting other elements into a structure from the Materials Project or the Crystallography Open Database and relaxing it with the learned potential PET-OMat", "space_group": "Pmma", "cell": {"a": 9.599, "b": 6.176, "c": 4.933}, "sites": [["Pd", "2a", 0, 0, 0], ["Pd", "4h", 0, 0.2464, 0.5], ["Pd", "4k", 0.25, 0.2465, 0.1181], ["Au", "2f", 0.25, 0.5, 0.5949], ["Bi", "2b", 0, 0.5, 0], ["Bi", "2e", 0.25, 0, 0.6135]]}}, "values": {"formation_energy_eV_per_atom": -0.208, "energy_above_hull_meV_per_atom": 24, "cohesive_energy_eV_per_atom": 3.77, "band_gap_eV": 0.0, "states_at_fermi_level_per_eV_per_atom": 0.37, "unenhanced_sommerfeld_coefficient_mJ_per_K2_per_mol_of_atoms": 0.88, "density_g_per_cm3": 13.35, "volume_Å3_per_atom": 17.84, "magnetic_order": "none", "formation_energy_with_spin_orbit_eV_per_atom": -0.145, "band_gap_with_spin_orbit_eV": 0.0, "states_at_fermi_level_with_spin_orbit_per_eV_per_atom": 0.4, "dimensions_of_bonding": 3, "is_polar": false, "nearest_neighbours_Å": {"Pd–Au": 2.81, "Pd–Bi": 2.85, "Pd–Pd": 2.85}, "neighbours": {"Pd1": "8 Pd (4 at 2.85 and 4 at 2.86 Å) and 4 Bi (2 at 3.05 and 2 at 3.19 Å) [cuboctahedron]", "Pd2": "6 Pd at 2.85 to 3.24 Å, 4 Bi (2 at 2.86 and 2 at 2.88 Å) and 2 Au at 2.87 Å", "Pd3": "2 Au at 2.81 and 2.95 Å, 4 Bi (1 at 2.85, 1 at 2.86 and 2 at 2.89 Å) and 6 Pd at 2.86 to 3.24 Å", "Au": "8 Pd (2 at 2.81, 4 at 2.87 and 2 at 2.95 Å) and 4 Bi (2 at 3.10 and 2 at 3.19 Å)", "Bi1": "10 Pd (4 at 2.88, 4 at 2.89 and 2 at 3.19 Å) and 2 Au at 3.10 Å", "Bi2": "10 Pd (2 at 2.85, 6 at 2.86 and 2 at 3.05 Å) and 2 Au at 3.19 Å [anticuboctahedron]"}, "lowest_mixture_of_other_formulas": [{"formula": "Pd5Bi2", "space_group": "C2/m", "share_of_atoms": 0.766, "formation_energy_eV_per_atom": -0.256, "structure_is_from": "the Materials Project"}, {"formula": "Pd3Au8", "space_group": "C2/m", "share_of_atoms": 0.172, "formation_energy_eV_per_atom": -0.099, "structure_is_from": "Alexandria"}, {"formula": "PdBi", "space_group": "P6_3/mmc", "share_of_atoms": 0.062, "formation_energy_eV_per_atom": -0.298, "structure_is_from": "the Materials Project"}], "energy_above_that_mixture_meV_per_atom": 24}, "notes_on_the_results": {"notes": ["No lower state came from starting with parallel spins."]}, "run_times": {"relaxation_and_ground_state": ["The learned potential PET-MAD, first guess at the structure, which DFT may not use (16 atoms): 17 s on 4 vCPUs (AMD EPYC).", "r²SCAN single point, 2 runs (16 atoms): 35 s (108 k-points, light settings) and 44 s (36 k-points, spin-polarised) on 4 vCPUs (Intel Xeon).", "r²SCAN single point, 3 runs (16 atoms): from 8 s to 27 s (both of those: 108 k-points, spin-polarised, light settings) on 16 vCPUs, summing to 56 s.", "r²SCAN relaxation (16 atoms, 120 k-points, 13 steps): 32 s on 16 vCPUs (AMD EPYC).", "r²SCAN single point with band energies (16 atoms, 144 k-points, bands at 162 k-points): 50 s on 16 vCPUs (Intel Xeon).", "r²SCAN single point with density of states (16 atoms, 90 k-points, 720-point k-mesh for the density of states): 39 s on 16 vCPUs (Intel Xeon).", "r²SCAN+SOC single point with density of states (16 atoms, 90 k-points, 720-point k-mesh for the density of states): 54 s on 16 vCPUs (AMD EPYC).", "Together these used 68 vCPU-minutes."]}}